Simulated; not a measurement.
{"formula": "C16H20N2O8", "space_group": "P-1", "property": "spin–orbit splittings at the band edges", "method": {"name": "r²SCAN with spin–orbit coupling", "program": "dft", "known_error": "In our tests on 11 semiconductors with no atom heavier than tellurium, r²SCAN's split-off energies were typically 5% under the measured ones (in Carrier and Wei, arXiv:cond-mat/0403409), while its gaps are usually too narrow, and its spin splittings have had only one test against measurement (Sakano et al., arXiv:1205.3005)."}, "notes": ["The bands, and so the gap, were made self-consistent with spin–orbit coupling, with no atom moved.", "The crystal has an inversion, which with time reversal keeps every level twofold, so no band's spins are split.", "Coordinates of k are in the reciprocal axes of the conventional cell.", "The remaining notes are on the crystal's structure and ground state.", "In a crystal of molecules, the gap in r²SCAN+rVV10 was typically 35 to 45% narrower than by G₀W₀ in our tests."], "values": {"r²SCAN_gap_without_the_coupling_eV": 2.01, "r²SCAN_gap_with_the_coupling_eV": 2.01, "valence_top_at": "near k = (0.38, 0.06, 0.23)", "conduction_bottom_at": "zone-boundary point k = (0, 0, 0.5)", "valence_spin_splitting_meV": 0, "valence_spin_splitting_coefficient_α_eV_Å": 0, "conduction_spin_splitting_meV": 0, "conduction_spin_splitting_coefficient_α_eV_Å": 0}, "structure": {"cell": {"a": 4.736, "b": 8.569, "c": 10.348, "alpha": 103.1, "beta": 101, "gamma": 102.34}, "sites": [["C", "2i", 0.0036, 0.1938, 0.3453], ["C", "2i", 0.0474, 0.9765, 0.6662], ["C", "2i", 0.206, 0.7486, 0.7331], ["C", "2i", 0.2801, 0.3021, 0.436], ["C", "2i", 0.3056, 0.0888, 0.7541], ["C", "2i", 0.3778, 0.353, 0.1015], ["C", "2i", 0.4633, 0.861, 0.8207], ["C", "2i", 0.4829, 0.9686, 0.1695], ["H", "2i", 0.1157, 0.9776, 0.3922], ["H", "2i", 0.1031, 0.9081, 0.0397], ["H", "2i", 0.1736, 0.5916, 0.3735], ["H", "2i", 0.1644, 0.6177, 0.7258], ["H", "2i", 0.1877, 0.287, 0.7311], ["H", "2i", 0.1881, 0.3642, 0.0301], ["H", "2i", 0.2643, 0.6855, 0.2694], ["H", "2i", 0.3966, 0.4274, 0.2048], ["H", "2i", 0.4305, 0.2426, 0.4882], ["H", "2i", 0.418, 0.608, 0.9306], ["O", "2i", 0.1098, 0.664, 0.3181], ["O", "2i", 0.2341, 0.8548, 0.087], ["O", "2i", 0.3207, 0.1802, 0.0969], ["O", "2i", 0.3696, 0.2552, 0.7715], ["N", "2i", 0.3597, 0.4618, 0.4562]], "relaxed_in": "r²SCAN+rVV10", "starting_structure": "a measured one from the Crystallography Open Database"}, "ground_state": {"method": "r²SCAN+rVV10", "program": "dft", "energy_above_hull_meV_per_atom": 235, "magnetic_order": "none"}, "notes_on_the_results": {"notes": ["Without the coupling, neither edge is a threefold level that lies clear of the other bands, so no split-off energy is given.", "The remaining notes are on the crystal's structure and ground state.", "Its volume ends 6% smaller than in the measured structure from which it began. The calculation leaves out thermal and zero-point expansion."]}, "run_times": {"this_property": ["r²SCAN single point, 2 runs (46 atoms): 5 s (30 k-points) and 19 s (120 k-points) on 16 vCPUs (AMD EPYC).", "r²SCAN single point with band energies, 2 runs (46 atoms, 30 k-points): 14 s (bands at 109 k-points) and 14 s (bands at 59 k-points) on 16 vCPUs (AMD EPYC).", "r²SCAN+SOC single point with band energies (46 atoms, 30 k-points, with a search for the band edges over many further k-points): 20 s on 16 vCPUs (AMD EPYC).", "Together these used 19 vCPU-minutes."]}}